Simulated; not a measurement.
{"formula": "LaPO4", "space_group": "P2_1/c", "property": "the elastic constants, and the bulk, shear and Young's moduli", "method": {"name": "small strains, starting from the crystal as relaxed in MS2", "program": "VASP 6.6.1", "run_in": "MS2", "as_run": ["VASP strained the relaxed crystal, in MS2."], "by_quantity": ["bulk modulus: MS2, Hill's mean"], "in_general": "The cell is strained slightly along each independent direction, its atoms are relaxed, and the elastic constants are read from the stresses, in the ground state's own method and magnetic order. The moduli are Hill's means for a dense polycrystal at 0 K. They say how a perfect crystal gives at first, and nothing of when it yields or breaks. Our DFT code, VASP or ABINIT gives the forces and stresses, and our own scripts fit the constants to them. Outside our DFT code they also relax the atoms, and they correct VASP's stress for its cutoff."}, "notes": ["VASP strained the relaxed crystal, in MS2."], "structure": {"cell": {"a": 6.474, "b": 7.087, "c": 8.261, "beta": 126.18}, "sites": [["La", "4e", 0.1836, 0.1602, 0.284], ["P", "4e", 0.307, 0.6634, 0.1952], ["O", "4e", 0.1156, 0.6698, 0.6188], ["O", "4e", 0.1943, 0.5074, 0.2509], ["O", "4e", 0.331, 0.6065, 0.0269], ["O", "4e", 0.419, 0.2148, 0.1291]], "relaxed_in": "MS2", "starting_structure": "a measured one from the Crystallography Open Database"}, "values": {"bulk_modulus_in_GPa": 113, "shear_modulus_in_GPa": 51, "Young's_modulus_in_GPa": 134}, "notes_on_the_results": {"notes": ["Elastic constants in GPa (atoms relaxed under strains of about 1%, x along a and y in the plane of a and b): C₁₁ = 249, C₁₂ = 74.9, C₁₃ = 71.8, C₂₂ = 195, C₂₃ = 68.5, C₃₃ = 174, C₄₄ = 44.1, C₅₅ = 44.7, C₆₆ = 45.6, C₁₅ = −2.8, C₂₅ = −16.7, C₃₅ = −16.1, C₄₆ = −11.2.", "A polycrystal, by Hill's mean: bulk modulus 113 GPa, shear modulus 51.3 GPa, Young's modulus 134 GPa, Poisson's ratio 0.30."]}, "run_times": {"this_calculation": ["The learned potential PET-OMat, finite-difference Hessian to precondition DFT's relaxation, 9 runs (24 atoms): 11 to 17 s each on 4 vCPUs, summing to 2.1 min.", "VASP, MS2 relaxation in a fixed cell for the elastic constants, 9 runs (24 atoms, 60 k-points): from 13 min (3 steps) to 43 min (7 steps) on 16 vCPUs (AMD EPYC), summing to 3.6 h.", "Together these used 57 vCPU-hours."]}}